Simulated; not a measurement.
{"formula": "PtS2Cl6", "space_group": "P-1", "property": "electric field gradients and quadrupole couplings", "method": {"name": "r²SCAN+rVV10", "program": "dft", "known_error": "In our tests on 74 crystals, 83 quadrupole couplings of various elements lay typically 10% from the measured ones, and within 25% four times in five, though small ones can be far off."}, "notes": ["The gradients are for atoms at rest. Vzz is the tensor's principal value of largest size. A coupling is the size of eQVzz/h, for the isotope's tabulated quadrupole moment Q (Stone, IAEA, INDC(NDS)-0833, 2021). A site's number counts its element's sites in the structure's order.", "Spin–orbit coupling is left out, which can move the gradients at and beside Pt. In our tests it moved some heavy elements' by next to nothing, and Bi's in Bi₂Se₃ by over half.", "The remaining notes are on the crystal's structure and ground state.", "In a crystal of molecules, the gap in r²SCAN+rVV10 was typically 35 to 45% narrower than by G₀W₀ in our tests.", "With spin–orbit coupling a gap in r²SCAN+rVV10 is usually too narrow, so it needn't be nearer the real one than the gap without."], "caution": "Some of these results are doubtful; see the notes after them.", "values": {"sites": {"Pt": {"Vzz_1e21_V_per_m2": null}, "S": {"Vzz_1e21_V_per_m2": -29.2, "asymmetry": 0.37, "isotope": "33S", "quadrupole_coupling_size_MHz": 49.1, "highest_NQR_line_MHz": 25.1}, "Cl1": {"Vzz_1e21_V_per_m2": 39.8, "asymmetry": 0.13, "Vzz_axis": "towards a neighbouring S", "isotope": "35Cl", "quadrupole_coupling_size_MHz": 78.6, "highest_NQR_line_MHz": 39.4}, "Cl2": {"Vzz_1e21_V_per_m2": 40.3, "asymmetry": 0.11, "Vzz_axis": "towards a neighbouring S", "isotope": "35Cl", "quadrupole_coupling_size_MHz": 79.7, "highest_NQR_line_MHz": 39.9}, "Cl3": {"Vzz_1e21_V_per_m2": 21.8, "asymmetry": 0.25, "Vzz_axis": "towards a neighbouring Pt", "isotope": "35Cl", "quadrupole_coupling_size_MHz": 43.1, "highest_NQR_line_MHz": 21.8}}}, "structure": {"cell": {"a": 4.942, "b": 5.958, "c": 7.959, "alpha": 101.44, "beta": 97.01, "gamma": 101.31}, "sites": [["Pt", "1a", 0, 0, 0], ["S", "2i", 0.2885, 0.2863, 0.2132], ["Cl", "2i", 0.0579, 0.5366, 0.2392], ["Cl", "2i", 0.2831, 0.1913, 0.4443], ["Cl", "2i", 0.3258, 0.1021, 0.8271]], "relaxed_in": "r²SCAN+rVV10", "starting_structure": "a measured one from the Crystallography Open Database"}, "ground_state": {"method": "r²SCAN+rVV10", "program": "dft", "energy_above_hull_meV_per_atom": 61, "magnetic_order": "none"}, "notes_on_the_results": {"notes": ["In 10²¹ V/m², Vzz comes out as +4.51 (asymmetry 0.86) at Pt. That isn't given as a value, since it's what is left of large parts that cancel, on which our codes have disagreed.", "By Löwdin's projections, Cl1's p orbital along the axis of Vzz holds 1.24 electrons, and the two across it 1.94 each on average; Cl2's p orbital along the axis of Vzz holds 1.23 electrons, and the two across it 1.94 each on average; Cl3's p orbital along the axis of Vzz holds 1.59 electrons, and the two across it 1.94 each on average. These counts move charge from anions to cations, so they compare only between sites with like neighbours, and to about 0.03 electron. In our tests such counts followed large changes of a gradient, but not always those of about 10%.", "Where the asymmetry is near 1, Vzz's sign and axis say little.", "The remaining notes are on the crystal's structure and ground state.", "The crystal's relaxation moved far from the starting structure.", "Its cell's a ends 14% longer than in the measured structure from which it began, which is beyond the usual error."]}, "run_times": {"this_property": ["r²SCAN+rVV10 single point with electric field gradients (9 atoms, 192 k-points): 10 s on 16 vCPUs (AMD EPYC).", "r²SCAN+rVV10 single point (9 atoms, 192 k-points): 13 s on 16 vCPUs (AMD EPYC).", "Together these used 6.1 vCPU-minutes."]}}